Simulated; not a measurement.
{"formula": "Zn2MnO3", "space_group": "Cc", "property": "magnetic ground state among collinear orders", "method": {"name": "r²SCAN+U (U = 1.7 eV on Mn)", "program": "dft", "known_error": "On oxides and halides with a U in our tests, it told rightly whether a magnet has a net moment or is an antiferromagnet in 158 of 184, missed measured ordered moments by 0.3 μB on average, and gave an order to 10 of 11 that really have none. Its competing phases and elements may have used one too. Put on one zero, their energies agreed within 0.13 meV per atom in nine of ten, but about one magnetic run in fifty ended in another state."}, "notes": ["The moments are spins alone, and a site's is that within a sphere whose radius is about 0.4 of its atom's shortest bond.", "A label such as O1 counts that element's sites, in the structure's order.", "In our tests on oxides of divalent Mn or Ni, the gap in r²SCAN with a U was mostly too narrow, by up to 1.8 eV."], "caution": "Some of these results are doubtful; see the notes after them.", "values": {"magnetic_order": "antiferromagnetic", "kind_of_order_is_decided_in_this_method": true, "net_moment_μB_per_formula_unit": 0.0, "site_moments_μB": {"Mn": [4.01, -4.01], "O1": [0.04, -0.04], "O2": [0.04, -0.04]}, "list_of_orders": [{"order": "the ground state's order (spins opposed in all of the Mn–Mn pairs at 3.30 Å, all at 4.58 Å, all at 5.62 Å and 1/5 at 5.66 Å)", "energy_meV_per_magnetic_atom": -49}, {"order": "spins opposed in all of the Mn–Mn pairs at 3.30 Å, half at 4.58 Å, half at 5.62 Å and 2/5 at 5.66 Å", "energy_meV_per_magnetic_atom": -49}, {"order": "spins opposed in all of the Mn–Mn pairs at 3.30 Å, none at 4.58 Å, none at 5.62 Å and 3/5 at 5.66 Å", "energy_meV_per_magnetic_atom": -48}, {"order": "spins opposed in half of the Mn–Mn pairs at 3.30 Å, half at 4.58 Å, half at 5.62 Å and 3/10 at 5.66 Å", "energy_meV_per_magnetic_atom": -25}, {"order": "parallel spins", "energy_meV_per_magnetic_atom": 0}]}, "structure": {"cell": {"a": 5.656, "b": 9.817, "c": 5.626, "beta": 109.21}, "sites": [["Zn", "4a", 0.0001, 0.0839, -0.0004], ["Zn", "4a", 0, 0.247, 0.5], ["Mn", "4a", 0.0005, 0.4172, 0.9979], ["O", "4a", 0.115, 0.0819, 0.371], ["O", "4a", 0.13, 0.2447, 0.8721], ["O", "4a", 0.1317, 0.4099, 0.3817]], "relaxed_in": "r²SCAN+U (U = 1.7 eV on Mn)", "starting_structure": "a calculated one from the Alexandria database"}, "ground_state": {"method": "r²SCAN+U", "program": "dft", "energy_above_hull_meV_per_atom": 19}, "notes_on_the_results": {"notes": ["By their coarse meshes of k-points, the list's energies can be several meV off.", "Spins are opposed in all of the Mn–Mn pairs at 3.25 Å and in all at 4.63 Å. The spins form alternating (001) layers, 2.7 Å apart.", "This is the lowest state found from nine collinear starts. The list's distances and energies, per Mn, are from rougher runs with fewer k-points, on the structure relaxed from parallel spins. With the two compared states relaxed and with the full k-points, this state lies 53 meV per Mn below parallel spins. The list leaves out further states, from −23 up."]}}